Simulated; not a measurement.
{"formula": "Rb6HgSe4", "space_group": "P6_3mc", "property": "large polarons", "method": {"name": "r²SCAN+rVV10, by Fröhlich's model and Feynman's solution of it, from the band masses, the Born charges and the vibrations at Γ, with the response to a field in r²SCAN", "program": "dft", "known_error": "In our tests on six simple semiconductors and halides, the electrons' coupling lay within 20% of the value that follows from measurements in five (listed by Devreese, arXiv:cond-mat/0004497) and was half of it in CuCl (whose measured phonon we took from memory), and holes, edges of d or f bands and compounds of Pb, Bi or Po weren't tested."}, "notes": ["Spin–orbit coupling is left out. Where an edge is made of the levels of Hg or Se, other than s levels, it can change that carrier's mass severalfold, and the other values change with the mass.", "Masses are in electron masses, at the polar phonons' energy from each band edge, and α is the Fröhlich coupling. The model leaves out short-range forces, which can trap a carrier whatever its α.", "The remaining notes are on the crystal's structure and ground state.", "The gap in r²SCAN+rVV10 is typically 20 to 30% too narrow, by our tests."], "caution": "Some of these results are doubtful; see the notes after them.", "values": {"electron_frohlich_coupling": 1.92, "electron_polaron_binding_meV": 35, "electron_polaron_mass_m_e": 0.45, "hole_frohlich_coupling": 5.73, "hole_polaron_binding_meV": null, "hole_polaron_mass_m_e": null, "mean_longitudinal_polar_phonon_meV": 18}, "structure": {"cell": {"a": 10.73, "c": 8.102}, "sites": [["Rb", "6c", 0.1494, 0.8506, 0], ["Rb", "6c", 0.4756, 0.5244, 0.3185], ["Hg", "2b", "1/3", "2/3", 0.6949], ["Se", "2b", "1/3", "2/3", 0.0345], ["Se", "6c", 0.1931, 0.8069, 0.595]], "relaxed_in": "r²SCAN+rVV10", "starting_structure": "a calculated one from the Materials Project"}, "ground_state": {"method": "r²SCAN+rVV10", "program": "dft", "energy_above_hull_meV_per_atom": 0, "magnetic_order": "none"}, "notes_on_the_results": {"notes": ["ε∞ is 3.89 and ε₀ is 7.49, and 1/ε∞ − 1/ε₀, as a mean over directions, is 0.124. The longitudinal polar modes that screen most lie between 16 and 20 meV.", "Electrons, at Γ: the conductivity mass is 0.31, and α uses ⟨√m⟩² = 0.31. Summed over the polar modes, α is 1.92, and with a mean phonon of 18 meV the length √(ħ/2mω) is 26.3 Å. The polaron is bound by 34.9 meV, and its mass is 0.45.", "Holes, at Γ: the conductivity mass is 1.8, and α uses ⟨√m⟩² = 2.8. Summed over the polar modes, α is 5.73, and with a mean phonon of 18 meV the length √(ħ/2mω) is 8.9 Å. The polaron is bound by 112 meV, and its mass is 320. With the band's anisotropy, the coupling is taken to add to the polaron's mass as α = 10.96 would in a round band. By direction and band, the masses run from about 0.46 to 7.6 or more, so one mass stands for them only roughly. The polaron's binding and mass count as no value, since so strongly coupled a carrier may well trap itself and hop, which a large polaron's model doesn't describe."]}, "run_times": {"this_property": ["r²SCAN+rVV10 finite-difference Γ-point phonons with their ground state (22 atoms, 36 k-points): 3.3 min on 16 vCPUs (AMD EPYC).", "r²SCAN DFPT permittivity and Born charges with their ground state (22 atoms, 36 k-points, further k-points of its own for the field's response): 70 s on 16 vCPUs (AMD EPYC).", "r²SCAN+rVV10 single point with band energies (22 atoms, 3×3×3 k-mesh, bands at 42 k-points): 38 s on 16 vCPUs (AMD EPYC).", "Together these used 82 vCPU-minutes."]}}